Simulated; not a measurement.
{"subject": "Diffusion of one H adatom on Ag(111)", "series": ["Adatoms on Ag(111), in which the adatom changes", "H adatoms on metals' close-packed faces, in which the substrate's metal changes"], "substrate": "The cell has Ag₆₄ and one adatom, in 11.53 × 11.53 Å at 60°, and is 22.6 Å high. It was cut from the fcc crystal (a = 4.077 Å in r²SCAN+rVV10), with close-packed rows along x, and its lowest 32 atoms are held. The clean slab was relaxed in each semilocal method, also from one random shake, which found nothing lower by over 0.02 eV. No other reconstruction was tried, whatever the real face does.", "method": {"r²SCAN+rVV10": "Plane-wave PAW in the DFT code, with a cutoff of 510 eV (the middle of a smooth one), 3 × 3 k-points centred on Γ, Gaussian smearing of 0.15 eV extrapolated to zero, and a dipole correction. Sites and saddles were run without spin, unless a test of each found a lower magnetic state. Each site and saddle is converged to 0.03 eV/Å on DFT's own forces, and each saddle's DFT curvature along its path is negative or nearly zero, unless a doubt says otherwise. Forces had an SCF tolerance of 1e-6 eV an atom, which is looser than the default. Each energy had the default, and the program's search for lower electronic states.", "PBEsol": "Converged in the same way at its own lattice constant (-0.6%), with a cutoff of 510 eV. Its points began at r²SCAN+rVV10's, and it had no search of its own for other sites or paths.", "RPBE": "Converged in the same way at its own lattice constant (+3.3%), with a cutoff of 510 eV. Its points began at r²SCAN+rVV10's, and it had no search of its own for other sites or paths.", "search": "The learned potential PET-MAD-S v1.6.0, corrected to this case's 9 r²SCAN+rVV10 points, proposed the structures. From 6 unlike places it found 2 sites and traced 1 path between sites. Exchange with the surface's atoms isn't covered. Every energy here is DFT's, but which sites a saddle joins, and the stability of each point in other directions, rest on that corrected potential.", "left_out": "The energies have no zero-point or thermal part, and no spin–orbit coupling. The cell is neutral, and the surface has no defects but those named."}, "known_errors": ["Against 87 measured barriers on flat faces, mostly of metals, r²SCAN+rVV10's median error is 26% (0.08 eV), more often too high than too low, which misses our mark of 20%. Between cases that share an adatom or a substrate and differ by over 0.1 eV, it has the right order in 169 of 186 pairs, with a mean error of 47% of the mean difference. The measurements have errors too, and those of different laboratories sometimes differ severalfold. On the 67 that all three have, the median errors are 25% in r²SCAN+rVV10, 26% in PBEsol and 19% in RPBE.", "Against 26 measured adsorption energies of metal atoms, nearly all on metals, r²SCAN+rVV10's median error is 26% (0.53 eV; always guessing the measured median gives 15%), and it binds too strongly in 21. That misses our mark of 10%.", "A harder search from other starts, begun on another potential, was made for 24 random cases of this sort. It changed none of 31 barriers by over 0.03 eV, and 2 more had a value in only one of the searches. Rearranged structures are only met by chance, and it met one over 0.1 eV below the usual search's lowest in 1 of those cases. In one its lowest site was 1.6 eV (20%) higher.", "In 15 random cases on flat metals, two more layers with a finer k-mesh and more vacuum changed barriers by a mean of 0.01 eV (2% of their mean size) and at most 0.03 eV, and adsorption energies by a mean of 0.04 eV (1% or less of their mean size) and at most 0.14 eV. In 1 case the larger cell gave no barrier. In one more the two cells' lowest sites were unlike structures, 2.8 eV apart.", "In 11 random cases on flat metals, a wider cell changed barriers by a mean of 0.01 eV (3% of their mean size) and at most 0.07 eV, and adsorption energies by a mean of 0.04 eV (1% of their mean size) and at most 0.11 eV. In one more the two cells' lowest sites were unlike structures, 1.1 eV apart."], "meanings": "An adsorption energy is from the clean slab and the free atom, and is negative where the atom binds. A barrier for hopping is the highest saddle on the lowest route that was found from the adatom's lowest site to a copy of it, less that site's energy. A structure counts as rearranged, and not as a site, if an atom of the slab has left its place, or if the adatom lies over 2 Å below where it would touch the slab from above (by covalent radii).", "energies_eV": {"barrier for hopping, in the easiest direction": {"r²SCAN+rVV10": 0.106, "PBEsol": 0.119, "RPBE": 0.098}, "adsorption energy": {"r²SCAN+rVV10": -2.181, "PBEsol": -2.299, "RPBE": -1.91}}, "agreement_between_methods": ["The barrier for hopping spans 0.021 eV among these 3 methods, or 20% of their mean size.", "The adsorption energy spans 0.389 eV among these 3 methods, or 18% of their mean size.", "They agree on the sign of each energy that more than one of them gives."], "rates_per_second": {"about": "At 25, 100, 250 and 400 °C, for crossing one copy of that saddle from the site that its barrier counts from, by transition-state theory with no tunnelling or recrossing. Every method takes r²SCAN+rVV10's prefactors, which treat the adatom alone, on a held slab, as a quantum harmonic oscillator. The prefactors haven't been checked against measurements, and an error of 0.1 eV in a barrier changes a rate 49-fold at 25 °C and 5.6-fold at 400 °C.", "hopping, in the easiest direction": {"prefactor": "1.1e13, 1.1e13, 1.2e13, 1.2e13 (from vibrations of 20.7, 20.8 and 25.9 THz at the site, and 29.0 and 30.8 THz across the saddle)", "note": "The barrier is under 3 kT from 250 °C in r²SCAN+rVV10, PBEsol and RPBE. The motion is then no longer by separate hops, and the rate is only a scale.", "r²SCAN+rVV10": "1.7e11, 4.1e11, 1.1e12, 1.9e12", "PBEsol": "1.0e11, 2.7e11, 8.3e11, 1.5e12", "RPBE": "2.4e11, 5.2e11, 1.3e12, 2.2e12", "fastest_over_slowest": "2.3, 1.9, 1.6, 1.4"}}, "routes_in_r²SCAN+rVV10": {"barrier for hopping, in the easiest direction": "Routes of this height span the whole plane. On the corrected potential one of them has 2 moves, of 1.7 and 1.7 Å, and advances by (-1.4, -2.5) Å."}, "sites_and_saddles_in_r²SCAN+rVV10": {"lowest site": {"place": "an fcc hollow (above no atom of the second layer)", "nearest_neighbours_A": "3 Ag at 1.93", "height_over_the_clean_slab's_outermost_atom_A": 0.99, "most_displaced_atom_of_the_slab": "Ag, by 0.05 Å", "adatom's_Bader_charge_e": -0.24, "adatom's_Hirshfeld_moment_muB": 0.0, "change_in_the_work_function_eV": -0.02, "atoms_around_the_adatom_A": "H 0.00 0.00 0.00; Ag -1.45 -0.84 -0.95; Ag 0.00 1.68 -0.95; Ag 1.45 -0.84 -0.95; Ag -2.90 1.68 -1.02; Ag 0.00 -3.35 -1.02; Ag 2.90 1.67 -1.02; Ag -1.44 0.83 -3.34; Ag 0.00 -1.66 -3.34; Ag 1.44 0.83 -3.34"}, "saddle of the hop": {"energy_over_the_lowest_site_eV": 0.106, "place": "a bridge", "nearest_neighbours_A": "2 Ag at 1.83", "height_over_the_clean_slab's_outermost_atom_A": 1.16, "most_displaced_atom_of_the_slab": "Ag, by 0.05 Å", "adatom's_Bader_charge_e": -0.23, "adatom's_Hirshfeld_moment_muB": 0.0, "change_in_the_work_function_eV": 0.0, "adatom's_rough_share_of_the_motion_along_the_path": 0.97, "atoms_around_the_adatom_A": "H 0.00 0.00 0.00; Ag 0.72 1.26 -1.11; Ag -0.73 -1.26 -1.11; Ag -2.16 1.25 -1.17; Ag 2.17 -1.25 -1.16; Ag -0.72 0.41 -3.53; Ag -0.72 3.76 -1.18; Ag 3.62 1.25 -1.19; Ag -3.62 -1.26 -1.18; Ag 0.72 -3.76 -1.19; Ag 2.16 0.42 -3.51; Ag 0.72 -2.08 -3.51"}, "other site 1": {"energy_over_the_lowest_site_eV": 0.005, "place": "an hcp hollow (above an atom of the second layer)", "nearest_neighbours_A": "3 Ag at 1.93", "height_over_the_clean_slab's_outermost_atom_A": 1.01, "most_displaced_atom_of_the_slab": "Ag, by 0.05 Å", "adatom's_Bader_charge_e": -0.24, "adatom's_Hirshfeld_moment_muB": 0.0, "change_in_the_work_function_eV": -0.02, "atoms_around_the_adatom_A": "H 0.00 0.00 0.00; Ag 1.45 0.83 -0.96; Ag -1.45 0.83 -0.97; Ag 0.00 -1.67 -0.97; Ag 0.00 0.00 -3.38; Ag 0.00 3.35 -1.03; Ag 2.91 -1.68 -1.03; Ag -2.91 -1.68 -1.03"}}, "clean_surface": {"work_function_eV": {"r²SCAN+rVV10": 4.53, "PBEsol": 4.61, "RPBE": 4.25}, "top_layer's_d_band_centre_from_the_Fermi_level_eV": {"r²SCAN+rVV10": {"Ag": -4.45}}}, "free_atom": {"moment_muB": {"r²SCAN+rVV10": 1.0, "PBEsol": 1.0, "RPBE": 1.0}}, "run_times": ["r²SCAN+rVV10 relaxation of a bulk metal in the DFT code (1 atoms): 8 s on 8 vCPUs (AMD EPYC).", "r²SCAN+rVV10 relaxation of a clean slab (64 atoms): 305 s on 16 vCPUs (AMD EPYC).", "search for sites and paths on the learned potential PET-MAD-S v1.6.0 (65 atoms): 91 s on 8 vCPUs (AMD EPYC).", "r²SCAN+rVV10 single points that steer the search in the DFT code, 2 runs (65 atoms): 62 to 270 s each on 16 vCPUs (AMD EPYC, Intel Xeon 6975P-C).", "search for sites and paths on the learned potential PET-MAD-S v1.6.0, corrected to the DFT points so far, 2 runs (65 atoms): 123 to 125 s each on 8 vCPUs (AMD EPYC, Intel Xeon).", "r²SCAN+rVV10 points that settle a minimum, and its search for lower states, in the DFT code, 2 runs (65 atoms): 546 to 871 s each on 16 vCPUs (AMD EPYC 9755, Intel Xeon).", "r²SCAN+rVV10 points that settle a saddle, and its search for lower states, in the DFT code (65 atoms): 1,014 s on 16 vCPUs (AMD EPYC 9755).", "r²SCAN+rVV10 single point of a clean slab, with the search for lower states, in the DFT code (64 atoms): 326 s on 16 vCPUs (AMD EPYC).", "r²SCAN+rVV10 states of a free atom in the DFT code (1 atoms): 43 s on 8 vCPUs (AMD EPYC).", "r²SCAN+rVV10 single points for the adatom's vibrations in the DFT code, 2 runs (65 atoms): 397 to 429 s each on 16 vCPUs (Intel Xeon, Intel Xeon Platinum 8488C).", "PBEsol relaxation of a bulk metal in the DFT code (1 atoms): 8 s on 8 vCPUs (AMD EPYC).", "PBEsol relaxation of a clean slab, 2 runs (64 atoms): 17 to 150 s each on 16 vCPUs (AMD EPYC).", "PBEsol single point of a clean slab, with the search for lower states, in the DFT code (64 atoms): 248 s on 16 vCPUs (AMD EPYC).", "PBEsol states of a free atom in the DFT code (1 atoms): 8 s on 8 vCPUs (AMD EPYC).", "PBEsol points that settle a minimum, and its search for lower states, in the DFT code, 2 runs (65 atoms): 234 to 344 s each on 16 vCPUs (AMD EPYC, Intel Xeon).", "PBEsol points that settle a saddle, and its search for lower states, in the DFT code (65 atoms): 623 s on 16 vCPUs (Intel Xeon).", "RPBE relaxation of a bulk metal in the DFT code (1 atoms): 8 s on 8 vCPUs (AMD EPYC).", "RPBE relaxation of a clean slab, 2 runs (64 atoms): 17 to 169 s each on 16 vCPUs (AMD EPYC).", "RPBE single point of a clean slab, with the search for lower states, in the DFT code (64 atoms): 499 s on 16 vCPUs (AMD EPYC).", "RPBE states of a free atom in the DFT code (1 atoms): 10 s on 8 vCPUs (AMD EPYC).", "RPBE points that settle a minimum, and its search for lower states, in the DFT code, 2 runs (65 atoms): 286 to 499 s each on 16 vCPUs (AMD EPYC, AMD EPYC 9755).", "RPBE points that settle a saddle, and its search for lower states, in the DFT code (65 atoms): 960 s on 16 vCPUs (Intel Xeon)."]}